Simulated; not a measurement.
{"formula": "Ca3IrO6", "space_group": "P2_1/c", "property": "magnetic ordering temperature, exchange couplings and magnons", "method": {"name": "r²SCAN linear response, with a classical Monte Carlo", "program": "The DFT code and UppASD 6.0.2", "known_error": "On insulators it came within a fifth of the measured ordering temperature for 10 of 16 in our first test, but within a quarter for only 3 of 11 in a second, where it gave 0.5 to 5 times the measured one."}, "notes": ["These values belong to the calculated collinear order, which may well not be the real one, and another order would have others.", "The spins are turned slightly, with all the electrons free to relax, and the energy is mapped on E = −Σ J e·e over pairs of unit vectors, so a positive J favours parallel spins.", "The response is on a k-mesh of 54 points, with 412 empty bands and a smearing of 0.05 eV.", "The model leaves out anisotropy, which can hold a collinear order against a small gain.", "The Curie–Weiss temperature is much rougher than an ordering temperature, and can have the wrong sign where couplings compete.", "A coupling's neighbours are the number of such pairs that an atom of its first site has, on average.", "With the same couplings, quantum spins S would have mean-field and Curie–Weiss temperatures (S + 1)/S times as large as these classical ones.", "An element's sites are numbered as they come in the structure.", "The values leave out spin–orbit coupling.", "The remaining notes are on the crystal's structure and ground state.", "The magnetic orders were compared without spin–orbit coupling, which is strong on Ir, and can change which is lowest.", "r²SCAN can choose the wrong magnetic order, or give one to a crystal that really has none."], "caution": "Some of these results are doubtful; see the notes after them.", "values": {"neel_temperature_K": null, "mean_field_temperature_K": null, "curie_weiss_temperature_K": -194, "model_keeps_the_order": false, "magnon_bandwidth_meV": null, "mean_spins_with_what_they_induce_μB": {"Ir": 2.87}, "chief_couplings": [{"pair": "Ir–Ir", "distance_Å": 5.52, "neighbours": 2, "spins": "opposed", "J_meV": -3.12}, {"pair": "Ir–Ir", "distance_Å": 5.65, "neighbours": 8, "spins": "half opposed", "J_meV": {"from": -6.39, "to": -2.82}}, {"pair": "Ir–Ir", "distance_Å": 5.81, "neighbours": 2, "spins": "opposed", "J_meV": -4.45}]}, "structure": {"cell": {"a": 5.518, "b": 5.807, "c": 9.688, "beta": 124.67}, "sites": [["Ca", "2a", 0, 0, 0], ["Ca", "4e", 0.2636, 0.0617, 0.7456], ["Ir", "2d", 0.5, 0, 0.5], ["O", "4e", 0.1586, 0.0515, 0.2738], ["O", "4e", 0.2679, 0.6779, 0.0519], ["O", "4e", 0.4003, 0.2235, 0.0694]], "relaxed_in": "r²SCAN", "starting_structure": "a calculated one from the Open Quantum Materials Database"}, "ground_state": {"method": "r²SCAN", "program": "dft", "energy_above_hull_meV_per_atom": 0, "magnetic_order": "antiferromagnetic"}, "notes_on_the_results": {"notes": ["In this calculation it is an insulator. The moments on O1 (0.16 μB), O2 (0.18 μB) and O3 (0.16 μB) count as induced, and not as spins.", "All of one atom's couplings add up to: Ir +9.74 meV. In such a sum each counts as positive where it favours this order. The model fades them out between 7 and 14 Å, and each sum is of the faded ones, though the chief couplings are given whole. Pairs that the crystal's symmetry relates have different couplings in this order, which no Heisenberg model on a rigid lattice would give. The couplings are therefore averaged, and then add up to: Ir +15.4 meV. In the model, parallel spins lie 33 meV per spin above this order, with the structure held.", "Cooled in UppASD, the model ends in a spiral or canted state, 2.2 meV per spin below this order. That gain is 22.1% of the cooled state's energy. In that state the Ir–Ir pairs at 5.65 Å that are parallel in this order have a mean cosine of −0.95, and the Ir–Ir pairs at 5.81 Å that are opposed in this order have a mean cosine of +0.81. That is for the averaged couplings. With those that were calculated, a small turn lowers this order's energy markedly, so a canted state or another order may lie lower.", "In a classical Monte Carlo (UppASD) the cooled state orders at 38 K, against 77 K in mean field. Since that state isn't the collinear order that was calculated, neither of its temperatures is given as a value. Couplings from small turns may not hold so far from the calculated order, so they suggest only that turning some spins would lower it.", "In our tests this response put near neighbours' couplings up to about 4 meV too far in favour of the order that it started from. With couplings as weak as these, that can decide whether the order is stable, and raise its temperature and its magnons' energies and speeds.", "The remaining notes are on the crystal's structure and ground state.", "Without a U, the gap in r²SCAN of a compound with moments on an open d shell can be several times too narrow."]}, "run_times": {"this_property": ["r²SCAN single point (40 atoms, 36 k-points, spin-polarised, light settings): 14 s on 16 vCPUs (AMD EPYC).", "r²SCAN single point with exchange couplings (40 atoms, 54 k-points, spin-polarised): 18 min on 16 vCPUs (AMD EPYC).", "UppASD, classical Heisenberg Monte Carlo temperature scan with the model's ground state (4 spins and 164 couplings per cell, supercells of some thousands of spins): 69 s on 16 vCPUs (Intel Xeon).", "Together these used 5.1 vCPU-hours."]}}